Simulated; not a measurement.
{"step": "N2O* → N2* + O*", "covered_by": "(Cp)*, 4 in the cell, or 2.3 a nm²", "abbreviations": {"Cp": "cyclopentadienyl, C5H5"}, "face": "Mo(110)", "about": "Part of a network of reactions for the thermal atomic layer deposition of Mo on itself. The slab was cut from the crystal at rev-vdW-DF2's lattice (a = 3.149 Å), and is 6.7 Å thick, with its lowest 50% of atoms held. In rev-vdW-DF2's tests of this slab with Cl, CO and an adatom, a finer k-mesh than the energies' moved an energy of adsorption by up to 0.03 eV (1.5%), a wider cell (where the site was the same) by 0.02 eV (0.8%), and more held layers by 0.02 eV (0.9%), where the percentages are of those energies' mean size. ", "method": "Plane-wave PAW DFT in our DFT code. rev-vdW-DF2 made the structures and vibrations, from starts that learned potentials proposed, and r²SCAN+rVV10, optB88-vdW and RPBE are single points on those structures. optB88-vdW is close kin to rev-vdW-DF2, so their agreement shows little. RPBE has no dispersion, so it binds large fragments too weakly, to the slab and to each other. A star marks what is adsorbed. Energies are electronic, with no zero-point energy unless they say so. PET-MAD ran with D3 dispersion. The slab is Mo100, with its lowest 50 atoms held, in a cell of 1.75 nm² by 22.5 Å, with a dipole correction. Its k-mesh is 2×2 shifted for structures and 3×3 for energies, which are extrapolated from a Gaussian smearing of 0.2 eV. Each energy had a search for lower electronic states. rev-vdW-DF2's also tested for a magnet, and the other methods have spin only where it found one. In a bond or a structure the slab's atoms are marked (s) and the layer's (l), and z is from the slab's highest atom under the layer alone. Atoms count as bonded within 1.22 times the sum of their covalent radii plus 0.1 Å, and hollows of different stacking aren't told apart. Wavenumbers are with the slab held still, so by the reduced mass the stretch of a bond to one of its atoms is too low, by up to about half where that atom is much the lighter. The layer is held still too, so the stretch of a heavy atom's bond to one of its light atoms can be several times too low. The layer's copies are spectators, and whatever the equation names is added to them. Every structure has that same count, which stay whole on the slab but are arranged anew, and its energy is taken against the layer alone, as its own search arranged it, which needn't be the lowest way. What is added can squeeze the spectators into the rest of a small cell, which can cost more than on a wide face at this coverage. Only a metal atom that is added, bare or in a complex, may bond to spectators, and not if one of its ligands is their like. Any other bond to one counts as another species, and so as another step. Whether such a layer would form, or last at a process's temperature, isn't tested here. Each reactant and product is at its lowest found, in a cell of its own with the whole layer. But N2O* was sought by landing the free molecule, so a lower form may lie behind a barrier. A path may pass through such a form, and the values still count from the given one.", "the_layer_alone_in_rev-vdW-DF2": {"copies_by_their_bonds": {"C to 1 Mo; C to 2 Mo (×4)": 4}}, "search": "The learned potential PET-MAD began 18 scans and 40 guesses with the bonds half made, tried tops in 64 further arrangements of the spectators, and refined the lowest. DFT tried 4 of its lowest paths, and a lower one may exist. Moves between sites, of the spectators too, are taken to be faster than the step.", "known_errors": ["Against 15 barriers of small molecules on Ru, Rh, Ir and NiAl, derived from measurements (three are those of functionals that match molecular beams, one of them RPBE), the mean absolute error was 0.41 eV (46% of the mean size) in rev-vdW-DF2, 0.50 (55%) in r²SCAN+rVV10, 0.35 (39%) in optB88-vdW and 0.16 (18%) in RPBE. On average rev-vdW-DF2 put the 7 from the gas 0.56 eV (77%) too low, the 5 splittings on the surface 0.29 eV (31%) too low and the 3 recombinations 0.28 eV (22%) too high. In rev-vdW-DF2, 29 differences between them of over 0.2 eV (0.87 on average) were 58% off, and 86% had the right sign. So rev-vdW-DF2 missed our pass mark (0.2 eV and 25%, with differences under 50% off and 85% right in sign). RPBE met it. Trends between faces are barely tested. No measured case had a halogen, a precursor or a large ligand, or was on Mo or a silicide.", "That check is of clean faces. Among spectators only two values were checked, water's binding among O on Ru and CO's barrier to burning among O on Rh (with 0.44 of a layer, against the measured 0.5), and the mean absolute error was 0.18 eV (20% of the mean size) in rev-vdW-DF2, 0.33 (37%) in r²SCAN+rVV10, 0.18 (21%) in optB88-vdW and 0.27 (30%) in RPBE. These are too few for a pass.", "A lower arrangement may exist. A fragment that is no step's reactant has seldom had such a start.", "Of 161 random states and tops on covered faces, a search twice as long from another seed found one lower by over 0.1 eV for 29 (18%), by 1.12 eV at most, and only a higher one for 25. It found one for 1 of the 2 that had none.", "In 14 random cases with no spin in the narrower cells, VASP's r²SCAN+rVV10 gave the saddles' heights over their two ends within 0.008 eV of this program's on average (1.0% of their mean size), and 0.04 eV at worst."], "outcome": "The top is a saddle that was converged on DFT's forces, with a negative curvature along its mode. DFT relaxations from its two sides gave the structures before and after it. Those could stop at 0.05 eV/Å, so either may be a shelf and no true minimum.", "top_above_the_reactants_eV": {"covered": {"rev-vdW-DF2": 0.03, "r²SCAN+rVV10": 0.05, "optB88-vdW": 0.01, "RPBE": 0.04, "range": "0.04 eV, of values near zero (0.04 eV without RPBE)"}}, "top_above_the_free_molecule_eV": {"covered": {"rev-vdW-DF2": -3.23, "r²SCAN+rVV10": -3.45, "optB88-vdW": -3.33, "RPBE": -1.91, "range": "1.54 eV, 52% of their mean size (0.22 eV without RPBE)", "signs": "agree"}}, "top_above_the_products_eV": {"covered": {"rev-vdW-DF2": 2.96, "r²SCAN+rVV10": 3.29, "optB88-vdW": 2.92, "RPBE": 2.73, "range": "0.56 eV, 19% of their mean size (0.37 eV without RPBE)"}}, "reaction_energy_eV": {"covered": {"rev-vdW-DF2": -2.93, "r²SCAN+rVV10": -3.24, "optB88-vdW": -2.91, "RPBE": -2.69, "range": "0.55 eV, 19% of their mean size (0.33 eV without RPBE)", "signs": "agree"}}, "entrance": "PET-MAD pressed the molecule through the layer onto the slab and lifted it off in several ways, and DFT relaxed only the highest point of the lowest one or two, with the height of its centre held and springs that keep its bonds from stretching far, which can raise it. A point whose layer then moved by over 0.8 Å is passed over, so the easiest way in may be lower. It lay 1.9 Å from the slab, and at -0.98 eV against the free molecule in rev-vdW-DF2. So no clear barrier over the gas was seen, but the potential may hide one further in. The layer moved by up to 0.3 Å in that relaxation, so a point further in may lie higher.", "rates": {"about": "By transition-state theory, at kT/h over the highest in free energy of the top and the two sides, with no tunnelling, diffusion or count of equivalent paths. Where two fragments meet, a constant is per site, and is to be multiplied by both coverages. The adsorbate's atoms vibrate harmonically on a rigid slab, with imaginary modes and those under 50 cm⁻¹ raised to that, which understates the entropy of what is loosely bound. They leave out the layer's own vibrations and the entropy of its arrangements.", "°C": [200, 300, 400], "forward": {"rev-vdW-DF2_zero_point_change_to_the_top_eV": -0.03, "rev-vdW-DF2_prefactor_over_the_top_at_300_°C_per_s": "1.1e+13", "log10_rate_constant_per_s": {"rev-vdW-DF2": [13.0, 13.0, 13.1], "r²SCAN+rVV10": [12.8, 12.9, 13.0], "optB88-vdW": [13.0, 13.1, 13.1], "RPBE": [12.9, 12.9, 13.0], "range": [0.2, 0.2, 0.1], "range_without_RPBE": [0.2, 0.2, 0.1]}}, "backward": {"rev-vdW-DF2_zero_point_change_to_the_top_eV": -0.01, "rev-vdW-DF2_prefactor_over_the_top_at_300_°C_per_s": "9.1e+12", "log10_rate_constant_per_s": {"rev-vdW-DF2": [-18.5, -13.0, -9.1], "r²SCAN+rVV10": [-22.0, -15.9, -11.6], "optB88-vdW": [-18.3, -12.8, -8.9], "RPBE": [-16.1, -11.0, -7.4], "range": [5.9, 4.9, 4.2], "range_without_RPBE": [3.7, 3.1, 2.7]}}, "from_the_gas": {"about": "Of an ideal gas that is trapped at every collision, and then either leaves or takes this step, on 15 sites a nm². It assumes a free way to where the path begins, which may be a ready hole in the layer, so the real chance may be orders of magnitude lower.", "collisions_per_site_and_s_at_10_Pa": [12000.0, 11000.0, 10000.0], "log10_chance_per_collision_if_the_way_in_is_free": {"rev-vdW-DF2": [0.0, 0.0, 0.0], "r²SCAN+rVV10": [0.0, 0.0, 0.0], "optB88-vdW": [0.0, 0.0, 0.0], "RPBE": [0.0, 0.0, 0.0], "range": [0.0, 0.0, 0.0], "range_without_RPBE": [0.0, 0.0, 0.0]}}}, "in_rev-vdW-DF2": {"apart": {"N2O*": "N to 3 Mo; N to 1 Mo; O to 1 Mo", "N2*": "N to 3 Mo (×2)", "O*": "O to 3 Mo"}, "along_the_path": {"before": {"eV_against_the_top_on_the_structures_mesh": -0.04, "parting_N2–O3_Å": 1.48, "bonded": "N to 3 Mo; N to 1 Mo; O to 1 Mo"}, "top": {"eV_against_the_top_on_the_structures_mesh": 0.0, "parting_N2–O3_Å": 1.67, "bonded": "N to 3 Mo; N to 1 Mo; O to 1 Mo"}, "after": {"eV_against_the_top_on_the_structures_mesh": -1.25, "parting_N2–O3_Å": 3.05, "bonded": "N to 3 Mo; N to 1 Mo; O to 1 Mo"}}, "at_the_top": {"bonds_to_the_slab_Å": {"N1–Mo(s)": [2.06, 2.11, 2.19], "N2–Mo(s)": [2.21], "O3–Mo(s)": [1.92]}, "own_bonds_Å": {"N1–N2": 1.3, "N2–O3": 1.67}, "bader_charge_e": -1.72, "bader_charges_e": {"N1": -0.79, "N2": -0.18, "O3": -0.75}, "work_function_eV": {"the_layer_alone": 3.47, "with_it": 3.79}, "wavenumbers_cm-1": "373i 121 217 293 397 452 519 622 1097", "to_the_nearest_spectators_Å": ["O3–H(l) 2.45", "O3–H(l) 2.86", "O3–H(l) 2.96"], "structure_Å": "N1 0.00 0.00 1.24; N2 0.16 -1.09 1.94; O3 1.81 -1.34 1.86; Mo(s) -0.48 -1.66 -0.10; Mo(s) -1.49 0.93 0.07; Mo(s) 1.30 0.86 -0.10; Mo(s) 2.30 -1.77 0.05; H(l) 0.99 -3.52 2.61; H(l) 4.12 0.14 2.67; H(l) 4.41 -2.64 2.44"}}, "notes": ["On the clean face's lowest proposed path DFT found no saddle, as it only falls towards the products, so there is no top to compare.", "Some of the clean face's values are from a cell of another width."], "doubts": ["Some of these results are doubtful; see the notes after them."], "notes_on_the_results": {"doubts": ["In rev-vdW-DF2 1 of 4 starts of N2O* didn't stay as they were. The lowest of those became N2* + O*, 1.71 eV below the given state, which may be short-lived.", "On PET-MAD 11 of 56 starts of N2O* broke up, so it may split where it reaches the slab, as most of those starts put it in a ready hole in the layer. Its state is only the lowest that stayed whole."]}, "run_times": ["a search for a fragment's layers with the learned potential PET-MAD (190 atoms): 2,971 s on 16 vCPUs (AMD EPYC).", "anneals by molecular dynamics, and relaxations with a learned potential, and not DFT (140 atoms): 164 s on one shared H100.", "relaxations with a learned potential, and not DFT (140 atoms): 1 s on one shared H100.", "rev-vdW-DF2 relaxation of a slab in our DFT code, 5 runs (140 atoms): 162 to 389 s each on 16 vCPUs (AMD EPYC, Intel Xeon).", "rev-vdW-DF2 single point on a slab in our DFT code, with a search for lower electronic states, 4 runs (140 to 143 atoms): 57 to 749 s each on 16 vCPUs (AMD EPYC, Intel Xeon).", "a search for a fragment's poses with the learned potential PET-MAD (103 atoms): 1,418 s on 16 vCPUs (Intel Xeon).", "a search for a step's saddles with the learned potential PET-MAD, 2 runs (103 to 143 atoms): 2,457 to 3,036 s each on 16 vCPUs (AMD EPYC).", "a search for a fragment's poses among spectators with the learned potential PET-MAD (143 atoms): 1,030 s on 16 vCPUs (AMD EPYC).", "rev-vdW-DF2 search for a saddle and its ends in our DFT code, with the learned potential PET-MAD choosing the steps (143 atoms): 2,467 s on 16 vCPUs (AMD EPYC).", "r²SCAN+rVV10 single point on a slab in our DFT code, with a search for lower electronic states, 2 runs (140 to 143 atoms): 356 to 674 s each on 16 vCPUs (Intel Xeon).", "optB88-vdW single point on a slab in our DFT code, with a search for lower electronic states, 2 runs (140 to 143 atoms): 139 to 142 s each on 16 vCPUs (AMD EPYC).", "RPBE single point on a slab in our DFT code, with a search for lower electronic states, 2 runs (140 to 143 atoms): 93 to 168 s each on 16 vCPUs (AMD EPYC, Intel Xeon).", "rev-vdW-DF2 force constants of an adsorbate by finite differences in our DFT code (143 atoms): 732 s on 16 vCPUs (Intel Xeon)."]}